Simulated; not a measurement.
{"formula": "RuZnP", "space_group": "Pnma", "property": "plasma frequency and Fermi velocity", "method": {"name": "r²SCAN", "program": "The DFT code and BoltzTraP2 26.3.1", "known_error": "In our tests on 28 metals, its plasma frequencies missed the measured ones by 13% in the median and were mostly too high, most of all in the magnets Fe and FeSn, at 1.7 and 2.6 times the measured."}, "notes": ["BoltzTraP2 interpolated the bands from 540 irreducible k-points. The sums over the Fermi surface are at 300 K, without spin–orbit coupling. The plasma frequency is Drude's, unscreened. All electrons are taken to have one mean free path λ, which isn't calculated. Correlations that make electrons heavier are left out."], "structure": {"cell": {"a": 6.347, "b": 3.9, "c": 6.792}, "sites": [["Ru", "4c", 0.1636, 0.25, 0.0195], ["Zn", "4c", 0.0504, 0.25, 0.6262], ["P", "4c", 0.315, 0.25, 0.3404]], "relaxed_in": "r²SCAN", "starting_structure": "a calculated one from the Alexandria database"}, "values": {"plasma_frequency_eV": 3.91, "rms_fermi_velocity_1e5_m_per_s": 5.11, "resistivity_times_mean_free_path_1e-16_ohm_m2": 17.1, "lowest_plasma_frequency_eV": 2.78, "highest_plasma_frequency_eV": 5.42, "resistivity_times_mean_free_path_along_best_axis_1e-16_ohm_m2": 8.92, "resistivity_times_mean_free_path_along_worst_axis_1e-16_ohm_m2": 33.7}, "ground_state": {"method": "r²SCAN", "program": "dft", "energy_above_hull_meV_per_atom": 57, "magnetic_order": "none"}, "notes_on_the_results": {"notes": ["The plasma frequency is 5.42 eV along b, 2.94 along c and 2.78 along a, with a root mean square of 3.91. On their own k-mesh, these sums have 0.31 states per eV and atom at the Fermi level.", "The resistivity times λ is 8.92 × 10⁻¹⁶ Ω m² along b, 29.8 along a and 33.7 along c, with a harmonic mean of 17.1."]}, "run_times": {"this_property": ["r²SCAN single point with band energies, 5 runs (12 atoms, 240 k-points): from 11 s (bands at 90 k-points) to 16 s (bands at 320 k-points) on 16 vCPUs (AMD EPYC), summing to 64 s.", "BoltzTraP2, band interpolation and Boltzmann transport, 3 runs (12 atoms, 5 bands): from 3 s (208 irreducible k-points) to 5 s (540 irreducible k-points) on 4 vCPUs (AMD EPYC), summing to 12 s.", "Together these used 18 vCPU-minutes."]}}